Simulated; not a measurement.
{"formula": "CdZnS2", "space_group": "P-4m2", "property": "point defect", "of": {"defect": "Ni on Zn's site"}, "method": {"name": "r²SCAN supercell at one k-point, searched from several starting structures in PBEsol, corrected for its size, and set against HSE06's band edges", "program": "VASP 6.6.1, with our DFT code for the band edges and the permittivity, and pydefect 0.10.1 for the correction", "known_error": "Twenty-nine levels of Ti to Cu, nearly all in tetrahedral semiconductors, were 0.2 eV from measured ones on average, but both in gaps of over 3.5 eV were 0.8 too high; formation energies were 0.5 eV off for Schottky and Frenkel pairs, nearly all in halides, and a like calculation of neutral oxygen vacancies was 0.8 eV off."}, "notes": ["Charges from +4 to −2 were calculated, in a supercell of 48 atoms whose images lie 10.5 Å apart. There, at one k-point, VASP relaxed 29 defect structures with PBEsol, and then, with r²SCAN, the best at each charge that the defect held. A relaxation stops, often at its first step in the second functional, once it is predicted to gain under 4 meV more in the first or 8 meV in the second, and that gain is counted. One that runs out of steps may have up to 50 meV left. The size correction (after Kumagai and Oba) uses a static permittivity of 8.8 to 9.1 by axis.", "Where Ni has a partly filled d or f shell, its levels are less sure, since r²SCAN misplaces such a shell.", "The remaining notes are on the crystal's structure and ground state.", "The gap in r²SCAN is typically 20 to 30% too narrow, by our tests."], "caution": "Some of these results are doubtful; see the notes after them.", "structure": {"cell": {"a": 3.953, "c": 5.709}, "sites": [["Cd", "1a", 0, 0, 0], ["Zn", "1c", 0.5, 0.5, 0.5], ["S", "2g", 0, 0.5, 0.276]], "relaxed_in": "r²SCAN", "starting_structure": "a calculated one from the Materials Project"}, "values": {"host_band_gap_eV": 2.54, "stable_charges": [1, 0, -1], "transition_levels": [{"charges": "+1/0", "above_valence_band_eV": 0.42, "below_conduction_band_eV": 2.12}, {"charges": "0/-1", "above_valence_band_eV": 2.24, "below_conduction_band_eV": 0.3}], "formation_energy_with_fermi_level_at_valence_band_top_eV": {"+2": 0.97, "+1": 0.03, "0": 0.45, "-1": 2.69, "-2": 6.2}, "formation_energy_with_fermi_level_in_mid_gap_eV": 0.45, "growth_for_these_energies": {"favours_the_defect": "most", "chemical_potentials_from_elements_at_0_K_eV": {"Ni": -0.21, "Zn": -1.21}, "in_equilibrium_with": ["the phases into which the crystal would decompose, in its place", "solid CdS from the Materials Project", "solid NiS"]}, "unpaired_electrons": {"+1": 3, "0": 2, "-1": 1}, "capture_of_a_carrier": {"charge_before": 1, "captures": "electron", "zero_phonon_line_eV": 2.12, "relaxation_energy_eV": 0.33, "mean_phonon_energy_meV": 33, "huang_rhys_factor": 10.0, "classical_barrier_to_nonradiative_capture_eV": 2.43, "emission_peak_if_radiative_eV": 1.79, "emission_width_at_300_K_eV": 0.33}}, "ground_state": {"method": "r²SCAN", "program": "our DFT code", "energy_above_hull_meV_per_atom": 20, "magnetic_order": "none"}, "notes_on_the_results": {"notes": ["Aligned by the mean electrostatic potential, HSE06's valence-band top lies 0.42 eV below r²SCAN's, and its conduction-band bottom 0.20 eV above r²SCAN's, whose gap is 1.92 eV with the supercell's settings. Unless it is said below, a deep level stays put while those edges move, so its depth changes by that edge's shift.", "At a charge of 0, with two unpaired electrons and 82% of the atoms' spin on one Ni, it has 4 S at 2.29 to 2.33 Å, where Zn had 4 S at 2.35 Å. At a charge of −1, with one unpaired electron and 92% of the atoms' spin on one Ni, it has 4 S at 2.28 to 2.32 Å, where Zn had 4 S at 2.35 Å. At a charge of +1, with three unpaired electrons and 61% of the atoms' spin on one Ni, it has 4 S at 2.24 Å, where Zn had 4 S at 2.35 Å.", "These energies put the crystal 20 meV per atom above its competing phases, which is within the functional's error, so the chemical potentials are those at which those phases coexist.", "At a charge of +1 the defect can capture an electron from the conduction-band bottom, which frees 2.12 eV. The atoms then move, by 2.2 amu^½ Å in mass-weighted distance, and give 0.33 eV to phonons, so the emission peaks at 1.79 eV. Of that relaxation, 0.12 eV is the correction for the cell's size, mostly for the ions' polarisation beyond it. The motion and its forces are only those within the cell. By the forces that set off that motion, the phonons' mean energy is 33 meV, and so the Huang–Rhys factor is 10.0. That makes the band 0.25 eV wide at half its height in the cold, and 0.33 eV at 300 K. The two states' parabolas cross 2.4 eV up, which is the classical barrier to capture without light. Any error in HSE06's gap passes into these energies. Stiff modes rule the phonons' mean energy, so the Huang–Rhys factor is a lower bound. This isn't the light of a transition within Ni's own d or f shells, which wasn't calculated. In our tests in GaN, this method's emission peaks were 0.15 to 0.9 eV too low.", "These numbers aren't settled, and are only for information. With the Fermi level at the valence-band top, the formation energy came out at 2.14 eV at a charge of +4.", "At a charge of +2, where it isn't stable, the last carriers may be the band's own, which only so small a cell holds near the defect. The level (+1/0) lies inside r²SCAN's own valence band, and would leave the gap if it moved with that edge to HSE06's. An electron that might trap itself beside it wasn't sought. Only the nearest neighbours are listed, so longer bonds may be left out. HSE06 often makes so wide a gap too narrow, by a few tenths of an eV or, in the widest, by over 2 eV, so levels may lie further from one edge or both than is given, and one just inside the true gap may be missed. The edges' error also passes into the formation energies of charged states, and of those with a shallow or localised carrier.", "The remaining notes are on the crystal's structure and ground state.", "Another structure of this formula, one built by analogy in space group I-42d, lies 12 meV per atom below the crystal."]}, "run_times": {"this_property": ["Our DFT code, r²SCAN single point (4 atoms, 96 k-points): 2 s on 4 vCPUs (Intel Xeon).", "Our DFT code, HSE06 single point (4 atoms, 108 k-points): 6 s on 16 vCPUs (Intel Xeon).", "Our DFT code, r²SCAN single point with band energies (4 atoms, 216 k-points, bands at 4 k-points): 4 s on 4 vCPUs (Intel Xeon).", "Our DFT code, r²SCAN DFPT Γ-point phonons, permittivity and Born charges with their ground state (4 atoms, 150 k-points, 600-point k-mesh for the field's response in a reduced basis): 1.7 min on 4 vCPUs (Intel Xeon).", "pydefect, finite-size charge corrections, 34 runs: 2 to 3 s each on 4 vCPUs, summing to 81 s.", "Its runs, timed or not, include those on the perfect crystal, and any on an element, but not those behind its hull of competing phases."]}}